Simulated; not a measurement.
{"about": "The threshold displacement energy is the least kinetic energy that one atom of a crystal has to be given for a defect to be left behind. It decides which ions and electrons damage the crystal in plasma etching, ion implantation and electron microscopy, and it depends strongly on the direction of the kick.", "case": "W, bonded to 6 Se, in WSe2 (2H structure), kicked in one direction (random direction 4, along [−1 0.5 0.5 0.29], 24° from pointing at a bonded neighbour)", "series": ["Displacing W, bonded to 6 Se, in WSe2 (2H structure), as the kick's direction (indexed in hexagonal axes) changes", "Displacing an atom A, bonded to 6 X, in crystals AX2 of the 2H structure, with the kick's direction fixed (random direction 4, along [−1 0.5 0.5 0.29], 24° from pointing at a bonded neighbour), as the crystal changes"], "method": "Born–Oppenheimer molecular dynamics in r²SCAN, in VASP (plane waves to 300 eV, the PAW files W_sv, Se, the Γ point alone, no spin, and Gaussian smearing of 0.1 eV), in a cell of 150 atoms at the lattice constants of r²SCAN+rVV10. One atom of the relaxed crystal is given the kick, and our own velocity Verlet integrator moves the atoms on VASP's forces. Friction on the half of the atoms that lie farthest from the kick stands in for the rest of the crystal. A trajectory ends once every atom is back on a site of its own element, though not necessarily its first one, or once the damage has stopped changing. What is left is then relaxed, and counts as damage if an atom is still out of place and the cell lies over 0.5 eV above the perfect one. The kick is raised in strides of 20%, or more while no atom gets far, and the first stride that leaves damage is halved. Where an atom first went over 1.8 bonds and came back, at under two thirds of the threshold, the kicks 9.5% on either side are tried too. This is the bulk crystal, in which the next layer stops an atom that would leave a monolayer.", "limits": "The nuclei are classical and start at rest, with no thermal or zero-point motion, which would blur the threshold. The electrons stay in their lowest state without spin, so excited states and doping play no part. The cell as a whole is neutral, though a vacancy and an interstitial in it can take opposite charges. Damage counts as lasting if it's still there at the end, however small the barrier to its healing, so much of it may not survive at room temperature. A stronger kick doesn't always leave more damage, and a narrow window of damage can be missed between the kicks that were tried, or below them.", "tests_of_the_method": "The cell's size, the friction and the rules for ending a trajectory were tested without DFT, on 180 thresholds in eight classical models of Si, diamond, SiC, GaN, CdTe, quartz and MgO, against longer runs in cells of about 4,000 atoms with no friction, and with the damage relaxed in both. Of the thresholds for any damage, 60% were the same and 86% within 20%, but 8% differed by over a factor of 1.5, and those for a vacancy and an interstitial did about as well. In the same models a search in steps of 9.5% found a lower window of damage in a tenth of the cases, a median 30% lower. The PAW files' errors at short range are from two free atoms' energy in r²SCAN, in VASP at 400 eV, less that with all electrons, in PySCF. Of 24 relaxed vacancy–interstitial pairs that were drawn at random (in Al2O3, AlN, GaAs, Ge, MgO, Si3N4, SiC, SiGe, SiO2), and run for 0.5 ps at about 250 K, 24 lasted. ", "lab_check": "In crystals of this sort these thresholds haven't been checked against measurements. In oxides, the same method's least thresholds for O came out 60% and 72% under two measured ones.", "crystal_in_r²SCAN": {"name": "WSe2 (2H structure)", "axes_in_which_directions_are_indexed_Å": {"a": [3.305, 0.0, 0.0], "b": [-1.653, 2.863, 0.0], "c": [0.0, 0.0, 13.18]}, "volume_per_atom_Å³": 20.78, "masses_Da": {"W": 183.84, "Se": 78.97}, "shortest_distance_between_the_supercell's_images_Å": 15.8, "the_struck_atom's_bonds_Å": {"Se": [2.53, 2.53, 2.53, 2.53, 2.53, 2.53]}, "note": "The cell, and so its axes and volume, are r²SCAN+rVV10's.", "the_struck_atom's_Bader_charge": 1.09, "mean_Bader_charges": {"W": 1.09, "Se": -0.55}}, "direction": {"name": "random direction 4, along [−1 0.5 0.5 0.29], 24° from pointing at a bonded neighbour", "unit_vector": [-0.795, 0.004, 0.607], "atoms_near_its_line": [{"element": "Se", "ahead_Å": 0.3, "aside_Å": 2.51}, {"element": "Se", "ahead_Å": 1.02, "aside_Å": 2.32}, {"element": "Se", "ahead_Å": 2.32, "aside_Å": 1.02}, {"element": "W", "ahead_Å": 2.63, "aside_Å": 2.01}, {"element": "Se", "ahead_Å": 3.64, "aside_Å": 2.01}, {"element": "Se", "ahead_Å": 4.95, "aside_Å": 1.95}]}, "threshold_displacement_energy_in_r²SCAN": {"for_any_lasting_damage": {"eV": 34.2, "between_eV": [32.6, 35.7]}, "for_a_vacancy_and_an_interstitial": {"eV": 34.2, "between_eV": [32.6, 35.7]}, "about": "Each is the middle of the two kicks that it lies between. The second needs an empty site: one that is left over when as many sites as possible are each given an atom of their own, within 0.8 of their shortest bond, or 0.65 for an atom of another element that has a nearer site. The second is usually sought up to three times the first, or 153 eV. The first also counts switched bonds and swapped atoms, if they cost over 0.5 eV. Either counts damage among any of the crystal's elements, and not only the struck one."}, "kicks_tried_in_r²SCAN": [{"kick_eV": 6.91, "outcome": "no damage: the crystal healed", "farthest_move_of_the_struck_atom_Å": 0.86, "most_kinetic_energy_of_another_atom_eV": 2.4, "fs": 188, "steps": 34, "drift_in_energy_as_percent_of_the_kick": 0.4}, {"kick_eV": 9.95, "outcome": "no damage: the crystal healed", "farthest_move_of_the_struck_atom_Å": 1.11, "most_kinetic_energy_of_another_atom_eV": 3.6, "fs": 219, "steps": 43, "drift_in_energy_as_percent_of_the_kick": -0.7}, {"kick_eV": 14.3, "outcome": "no damage: the crystal healed", "farthest_move_of_the_struck_atom_Å": 1.82, "most_kinetic_energy_of_another_atom_eV": 5.5, "fs": 408, "steps": 78, "drift_in_energy_as_percent_of_the_kick": -0.5}, {"kick_eV": 17.2, "outcome": "no damage: the crystal healed", "farthest_move_of_the_struck_atom_Å": 2.03, "most_kinetic_energy_of_another_atom_eV": 6.8, "fs": 406, "steps": 83, "drift_in_energy_as_percent_of_the_kick": -0.9}, {"kick_eV": 20.6, "outcome": "no damage: the crystal healed", "farthest_move_of_the_struck_atom_Å": 2.46, "most_kinetic_energy_of_another_atom_eV": 8.3, "fs": 404, "steps": 90, "drift_in_energy_as_percent_of_the_kick": -0.2}, {"kick_eV": 24.8, "outcome": "no damage: the crystal healed", "farthest_move_of_the_struck_atom_Å": 3.22, "most_kinetic_energy_of_another_atom_eV": 10.3, "fs": 561, "steps": 112, "drift_in_energy_as_percent_of_the_kick": -0.5}, {"kick_eV": 29.7, "outcome": "no damage: the crystal healed", "farthest_move_of_the_struck_atom_Å": 3.9, "most_kinetic_energy_of_another_atom_eV": 12.5, "fs": 1024, "steps": 169, "drift_in_energy_as_percent_of_the_kick": -1.3}, {"kick_eV": 32.6, "outcome": "no damage: the crystal healed", "farthest_move_of_the_struck_atom_Å": 4.07, "most_kinetic_energy_of_another_atom_eV": 13.8, "fs": 1121, "steps": 186, "drift_in_energy_as_percent_of_the_kick": -1.1}, {"kick_eV": 35.7, "outcome": "damage (empty sites: 1 W; atoms between sites or sharing one: 2 Se; atoms on another element's site: 1 W)", "farthest_move_of_the_struck_atom_Å": 6.02, "most_kinetic_energy_of_another_atom_eV": 15.1, "stored_energy_eV": 14.31, "fs": 1904, "steps": 285, "drift_in_energy_as_percent_of_the_kick": -1.8}], "course_of_the_weakest_damaging_kick_in_r²SCAN": {"kick_eV": 35.7, "columns": ["fs", "the struck atom's distance from its site, Å", "its kinetic energy, eV", "the cell's potential energy, eV"], "rows": [[8.6, 0.52, 32.24, 3.38], [12.52, 0.74, 28.03, 7.08], [19.11, 1.07, 19.2, 11.68], [28.5, 1.43, 12.57, 8.82], [41.65, 1.87, 9.46, 11.0], [63.11, 2.46, 6.14, 17.35], [95.71, 3.13, 3.65, 23.51], [144.13, 3.94, 2.15, 25.36], [210.34, 4.49, 0.32, 26.62], [314.38, 5.03, 0.86, 26.01], [471.88, 5.82, 0.7, 24.47], [704.38, 5.68, 0.25, 21.75], [1056.88, 5.3, 0.22, 20.21], [1589.38, 3.42, 0.18, 18.23]], "highest_potential_energy": {"eV": 27.1, "as_percent_of_the_kick": 76, "fs": 195.3, "the_struck_atom's_distance_from_its_site_Å": 4.43}, "most_kinetic_energy_of_another_atom": {"element": "Se", "eV": 15.13, "fs": 34.2}, "closest_approaches_Å": {"Se–Se": 1.93, "Se–W": 1.81, "W–W": 2.14}, "error_of_the_PAW_files_for_two_free_atoms_that_close_as_percent_of_the_kick": {"Se–Se": 0.0, "Se–W": -0.1, "W–W": 0.4}}, "what_it_leaves_in_r²SCAN": {"kick_eV": 35.7, "the_struck_atom_ends": "on a site of Se, 3.5 Å from its start", "empty_sites": [{"element": "W", "from_the_struck_atom's_site_Å": 0.0}], "atoms_out_of_place": 3, "those_atoms": [{"atom": "another Se (number 63)", "moved_Å": 4.19, "nearest_site": "Se", "from_that_site_Å": 1.38, "from_the_nearest_empty_site_or_its_periodic_image_Å": 6.67, "shares_that_site_with_number": 146, "neighbours_Å": [["Se", 2.22], ["W", 2.61], ["Se", 2.77], ["Se", 2.79], ["Se", 2.81]]}, {"atom": "the struck W (number 0)", "moved_Å": 3.5, "nearest_site": "Se", "from_that_site_Å": 0.76, "from_the_nearest_empty_site_or_its_periodic_image_Å": 3.5, "neighbours_Å": [["W", 2.49], ["W", 2.5], ["Se", 2.58], ["Se", 2.64], ["W", 2.93], ["Se", 3.23], ["Se", 3.49]]}, {"atom": "another Se (number 146)", "moved_Å": 1.11, "nearest_site": "Se", "from_that_site_Å": 1.11, "from_the_nearest_empty_site_or_its_periodic_image_Å": 7.85, "shares_that_site_with_number": 63, "neighbours_Å": [["Se", 2.22], ["W", 2.55], ["W", 2.55], ["Se", 2.74], ["Se", 2.75]]}], "atoms_that_took_a_like_atom's_site": 1, "stored_energy_eV": 14.31, "stored_as_percent_of_the_kick": 40}, "energies_by_method": {"about": "Single points in VASP, without spin, on the r²SCAN structures from the kick of 35.7 eV, each less the perfect cell's energy in the same method. They show how far the methods agree on the energies behind the threshold, and aren't thresholds themselves.", "potential_energy_of_its_highest_frame": {"r²SCAN": {"eV": 27.1}, "PBEsol": {"eV": 25.44, "percent_over_r²SCAN": -6.1}, "RPBE": {"eV": 26.18, "percent_over_r²SCAN": -3.4}, "HSE06": {"eV": 28.29, "percent_over_r²SCAN": 4.4}, "with_other_settings": {"r²SCAN on four k-points": {"eV": 27.09, "percent_over_r²SCAN": 0.0}, "r²SCAN at 500 eV, with the PAW files W_sv_GW, Se_GW": {"eV": 27.1, "percent_over_r²SCAN": 0.0}}, "the_methods_agree_on_its_sign": true}, "energy_stored_in_the_relaxed_damage": {"r²SCAN": {"eV": 14.31}, "PBEsol": {"eV": 13.71, "percent_over_r²SCAN": -4.2}, "RPBE": {"eV": 13.89, "percent_over_r²SCAN": -2.9}, "HSE06": {"eV": 14.94, "percent_over_r²SCAN": 4.4}, "with_other_settings": {"r²SCAN on four k-points": {"eV": 14.32, "percent_over_r²SCAN": 0.0}, "r²SCAN at 500 eV, with the PAW files W_sv_GW, Se_GW": {"eV": 14.31, "percent_over_r²SCAN": 0.0}}, "the_methods_agree_on_its_sign": true}, "spin": "In r²SCAN, a start from parallel moments on the atoms around the damage finds no lower state with spin."}, "projectiles_from_r²SCAN's_threshold_for_any_damage": {"about": "The least energy with which each could hand a free atom of this element 34.2 eV, in one head-on collision. These aren't a real ion's thresholds: it loses energy on its way in and pushes on several atoms at once, but in a compound can hand on more by way of another element's atom.", "ions_eV": {"H": 1580.0, "He": 410.0, "B": 163.0, "F": 101.0, "Ar": 58.3, "As": 41.6, "Xe": 35.2}, "electron_keV": 1270.0}, "structures": {"about": "Lengths are in Å, positions are Cartesian, and atoms are counted from 0.", "primitive_cell": {"symbols": ["W", "W", "Se", "Se", "Se", "Se"], "cell": [[3.3054, 0.0, 0.0], [-1.6527, 2.8625, 0.0], [0.0, 0.0, 13.1797]], "positions": [[0.0, 1.9084, 3.2949], [1.6527, 0.9542, 9.8848], [0.0, 1.9084, 8.2177], [1.6527, 0.9542, 4.962], [1.6527, 0.9542, 1.6278], [0.0, 1.9084, 11.5519]]}, "struck_atom_of_the_primitive_cell": 0, "supercell_in_primitive_vectors": [[3, 2, -1], [2, 3, 1], [5, 0, 0]], "struck_atom_of_the_supercell": {"number": 0, "starts_at": [0.0, 1.909, 3.295]}, "supercell_after_the_kick_of_35.7_eV": {"symbols": ["W", "W", "Se", "Se", "Se", "Se", "W", "W", "Se", "Se", "Se", "Se", "W", "W", "Se", "Se", "Se", "Se", "W", "W", "Se", "Se", "Se", "Se", "W", "W", "Se", "Se", "Se", "Se", "W", "W", "Se", "Se", "Se", "Se", "W", "W", "Se", "Se", "Se", "Se", "W", "W", "Se", "Se", "Se", "Se", "W", "W", "Se", "Se", "Se", "Se", "W", "W", "Se", "Se", "Se", "Se", "W", "W", "Se", "Se", "Se", "Se", "W", "W", "Se", "Se", "Se", "Se", "W", "W", "Se", "Se", "Se", "Se", "W", "W", "Se", "Se", "Se", "Se", "W", "W", "Se", "Se", "Se", "Se", "W", "W", "Se", "Se", "Se", "Se", "W", "W", "Se", "Se", "Se", "Se", "W", "W", "Se", "Se", "Se", "Se", "W", "W", "Se", "Se", "Se", "Se", "W", "W", "Se", "Se", "Se", "Se", "W", "W", "Se", "Se", "Se", "Se", "W", "W", "Se", "Se", "Se", "Se", "W", "W", "Se", "Se", "Se", "Se", "W", "W", "Se", "Se", "Se", "Se", "W", "W", "Se", "Se", "Se", "Se"], "cell": [[6.6108, 5.7251, -13.1797], [1.6527, 8.5876, 13.1797], [16.5269, 0.0, 0.0]], "positions": [[-2.71, 3.34, 4.99], [1.62, 0.97, 9.91], [-0.01, 1.93, 8.21], [1.69, 0.96, 4.77], [1.88, 0.84, 1.51], [-0.08, 1.92, 11.53], [3.43, 1.79, 3.29], [4.88, 0.98, 9.94], [3.26, 1.93, 8.24], [5.07, 0.89, 4.97], [5.07, 0.91, 1.6], [3.23, 1.95, 11.59], [1.58, 4.75, 3.32], [3.25, 3.84, 9.91], [1.61, 4.79, 8.22], [3.29, 3.74, 4.94], [3.29, 3.76, 1.69], [1.59, 4.8, 11.55], [6.68, 1.88, 3.3], [8.17, 1.01, 9.92], [6.51, 1.96, 8.27], [8.34, 0.91, 4.93], [8.3, 0.93, 1.6], [6.53, 1.95, 11.6], [5.0, 4.73, 3.32], [6.54, 3.86, 9.94], [4.91, 4.8, 8.25], [6.67, 3.78, 4.98], [6.66, 3.8, 1.65], [4.88, 4.8, 11.59], [3.35, 7.59, 3.28], [4.92, 6.7, 9.92], [3.27, 7.63, 8.23], [5.0, 6.65, 4.96], [5.01, 6.61, 1.63], [3.25, 7.68, 11.54], [9.96, 1.88, 3.24], [11.42, 1.13, 9.81], [9.72, 2.15, 8.24], [11.65, 0.95, 4.84], [11.51, 0.91, 1.47], [9.85, 1.95, 11.58], [8.33, 4.73, 3.32], [9.84, 3.91, 9.97], [8.19, 4.84, 8.29], [10.05, 3.75, 4.96], [10.01, 3.81, 1.66], [8.19, 4.81, 11.64], [6.67, 7.59, 3.28], [8.23, 6.7, 9.97], [6.61, 7.62, 8.28], [8.32, 6.65, 4.97], [8.34, 6.62, 1.65], [6.56, 7.63, 11.63], [5.02, 10.42, 3.16], [6.63, 9.51, 9.96], [5.06, 10.32, 8.23], [6.67, 9.54, 4.89], [6.7, 9.46, 1.56], [4.93, 10.53, 11.53], [13.23, 1.86, 3.08], [14.83, 0.96, 9.84], [13.17, 1.95, 8.17], [12.48, -1.51, 7.35], [15.02, 0.99, 1.55], [13.15, 1.89, 11.51], [11.78, 4.63, 3.34], [13.18, 3.83, 9.9], [11.51, 4.82, 8.27], [14.86, 0.99, 4.93], [13.3, 3.8, 1.48], [11.56, 4.79, 11.6], [9.98, 7.58, 3.31], [11.54, 6.7, 9.94], [9.89, 7.66, 8.29], [11.67, 6.59, 4.97], [11.63, 6.59, 1.68], [9.9, 7.64, 11.63], [8.33, 10.48, 3.22], [9.91, 9.55, 9.96], [8.28, 10.49, 8.29], [9.95, 9.53, 4.94], [9.99, 9.47, 1.62], [8.26, 10.51, 11.63], [6.62, 13.42, 3.09], [8.3, 12.42, 9.95], [6.8, 13.36, 8.22], [8.31, 12.49, 4.78], [8.36, 12.4, 1.54], [6.57, 13.38, 11.53], [14.88, 4.77, 3.23], [16.48, 3.84, 9.88], [14.81, 4.8, 8.23], [16.39, 3.89, 5.15], [16.6, 3.6, 1.79], [14.84, 4.78, 11.55], [13.27, 7.61, 3.28], [14.84, 6.7, 9.9], [13.17, 7.66, 8.26], [14.89, 6.66, 4.93], [14.91, 6.7, 1.56], [13.21, 7.64, 11.59], [11.63, 10.44, 3.28], [13.19, 9.56, 9.94], [11.54, 10.51, 8.29], [13.28, 9.51, 4.95], [13.27, 9.5, 1.61], [11.55, 10.51, 11.62], [10.09, 13.33, 3.17], [11.53, 12.42, 9.96], [9.93, 13.37, 8.26], [11.63, 12.37, 4.93], [11.71, 12.3, 1.58], [9.89, 13.4, 11.62], [16.57, 7.59, 3.27], [18.13, 6.7, 9.88], [16.48, 7.66, 8.22], [18.2, 6.67, 4.97], [18.22, 6.6, 1.63], [16.5, 7.66, 11.55], [14.93, 10.46, 3.27], [16.51, 9.57, 9.88], [14.81, 10.52, 8.26], [16.59, 9.51, 4.92], [16.57, 9.5, 1.6], [14.86, 10.49, 11.59], [13.31, 13.31, 3.27], [14.76, 12.43, 9.96], [13.13, 13.38, 8.28], [14.96, 12.36, 4.94], [14.94, 12.36, 1.6], [13.15, 13.4, 11.63], [18.24, 10.45, 3.24], [19.81, 9.57, 9.85], [18.14, 10.53, 8.19], [19.91, 9.53, 4.9], [19.86, 9.46, 1.56], [18.16, 10.56, 11.51], [16.59, 13.32, 3.25], [17.96, 12.44, 9.81], [16.22, 13.4, 8.24], [18.28, 12.38, 4.87], [18.21, 12.35, 1.56], [16.45, 13.4, 11.58], [19.9, 13.33, 3.16], [21.62, 12.33, 9.76], [18.91, 13.9, 7.94], [21.6, 12.36, 4.7], [21.53, 12.34, 1.48], [19.81, 13.37, 11.25]]}}, "run_times": ["r²SCAN+rVV10 relaxation of the crystal's own cell in VASP (6 atoms): 767 s on 16 vCPUs (AMD EPYC).", "r²SCAN relaxation in VASP (150 atoms): 704 s on 32 vCPUs (AMD EPYC).", "a leg of a r²SCAN trajectory in VASP, 13 runs (150 atoms): 2,319 to 7,382 s each on 32 vCPUs (AMD EPYC, Intel Xeon).", "r²SCAN relaxation after a trajectory, in VASP (150 atoms): 1,062 s on 32 vCPUs (AMD EPYC).", "single points in VASP (r²SCAN, PBEsol, RPBE), 3 runs (150 atoms): 262 to 548 s each on 32 vCPUs (AMD EPYC).", "single point in VASP (r²SCAN), 7 runs (150 atoms): 290 to 978 s each on 32 vCPUs (AMD EPYC, Intel Xeon).", "single points in VASP (r²SCAN, HSE06), 3 runs (150 atoms): 3,413 to 4,874 s each on 32 vCPUs (AMD EPYC, Intel Xeon).", "r²SCAN single point in VASP, with Bader's charges by critic2 (150 atoms): 245 s on 32 vCPUs (AMD EPYC)."]}